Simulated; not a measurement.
{"formula": "Zr2AlN", "space_group": "R-3m", "property": "Bader charges", "method": {"name": "r²SCAN, with Bader's analysis of the density", "program": "our DFT code", "known_error": "In our tests on over 100 crystals, our DFT code's and VASP's mean charges of an element differed by 0.01 e in the median, and by about 0.3 e at most, in perchlorates, where our DFT code's match a calculation with all the electrons."}, "notes": ["A Bader charge is not an oxidation state: in a salt it's usually smaller, and in an alloy it also counts how the atoms share the space.", "Our own script averages the atoms' charges, and gives any maximum of the density on a bond between two like atoms of a non-metal or metalloid to those atoms.", "Electrons between the atoms, as in an electride, count as an atom's unless the density has a maximum there."], "caution": "The crystal's structure or ground state is in some doubt; see the notes after the results.", "structure": {"cell": {"a": 3.236, "c": 21.738}, "sites": [["Zr", "6c", 0, 0, 0.2257], ["Al", "3a", 0, 0, 0], ["N", "3b", 0, 0, 0.5]], "relaxed_in": "r²SCAN", "starting_structure": "a calculated one from the Alexandria database"}, "values": {"mean_charges_e": {"Zr": 1.47, "Al": -1.0, "N": -1.94}, "mean_basin_volumes_Å3": {"Zr": 14.6, "Al": 24.3, "N": 12.2}}, "ground_state": {"method": "r²SCAN", "program": "our DFT code", "energy_above_hull_meV_per_atom": 112, "magnetic_order": "none"}, "notes_on_the_results": {"notes": ["The remaining notes are on the crystal's structure and ground state.", "Another structure of this formula, one from the Materials Project in space group P6_3/mmc, lies 55 meV per atom below the crystal."]}, "run_times": {"this_property": ["Our DFT code, r²SCAN single point with Bader charges (4 atoms, 3,267 k-points): 16 s on 4 vCPUs (AMD EPYC)."]}}